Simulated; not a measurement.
{"formula": "Mn3O2F4", "space_group": "P4_2/mnm", "property": "relaxed structure and formation energy", "method": {"name": "r²SCAN+U (U = 1.7 eV on Mn)", "program": "dft", "known_error": "On oxides and halides with a U in our tests, it missed measured formation enthalpies by 0.03 eV per atom and volumes by 1% on average. Its competing phases and elements may have used any of our builds. Put on one zero, their energies agreed within 0.13 meV per atom in nine of ten, but about one magnetic run in fifty ended in another state."}, "notes": ["A learned potential took the relaxation's first steps, and DFT finished it. No distortion of lower symmetry was looked for, except any that an order of spins or orbitals brings, so the crystal may be unstable against one.", "The hull is built from a list of measured and predicted phases of these elements, in the same method. Most of those were relaxed by a learned potential and then loosely by DFT, which in a few left the potential's cell as it was.", "The energies of the metals with a U, and of O₂, F₂ and Cl₂, each have a shift that is fitted to measured formation enthalpies.", "In our tests on fluorides of Cr and Co, the method favoured the metal's higher valence by about 0.2 eV per metal atom, which bears on the energy above the hull.", "A label such as Mn1 counts that element's sites, in the structure's order.", "The formation energy is relative to Mn's fitted energy, O₂'s fitted energy and F₂'s fitted energy.", "The relaxed crystal is itself among the listed phases, one from the Materials Project.", "Its gap is called direct or indirect in the zone of the magnetic cell, which is twice as large as the crystal's primitive cell and folds its bands.", "In our tests on five chlorides and bromides, the gap in r²SCAN with a U was up to 1.5 eV too narrow. We have tested no fluoride, whose gap may be several eV too narrow.", "r²SCAN+U can choose the wrong magnetic order, or give one to a crystal that really has none."], "caution": "Some of these results are doubtful; see the notes after them.", "structure": {"cell": {"a": 4.809, "c": 9.223}, "sites": [["Mn", "2a", 0, 0, 0], ["Mn", "4e", 0, 0, 0.3504], ["O", "4f", 0.3162, 0.3162, 0], ["F", "8j", 0.3139, 0.3139, 0.3127]], "relaxed_in": "r²SCAN+U (U = 1.7 eV on Mn)", "before_relaxation": {"source": "a calculated one from the Materials Project", "space_group": "P4_2/mnm", "cell": {"a": 4.896, "c": 9.359}, "sites": [["Mn", "2a", 0, 0, 0], ["Mn", "4e", 0, 0, 0.3496], ["O", "4f", 0.317, 0.317, 0], ["F", "8j", 0.3138, 0.3138, 0.314]]}}, "values": {"formation_energy_eV_per_atom": -2.55, "energy_above_hull_meV_per_atom": 30, "band_gap_eV": 1.79, "gap_is_direct": true, "least_direct_gap_eV": 1.79, "density_g_per_cm3": 4.25, "volume_Å3_per_atom": 11.85, "magnetic_order": "antiferromagnetic", "kind_of_order_is_decided_in_this_method": true, "net_moment_μB_per_formula_unit": 0.0, "dimensions_of_bonding": 3, "is_polar": false, "nearest_neighbours_Å": {"Mn–O": 1.86, "Mn–F": 1.97}, "neighbours": {"Mn1": "4 F at 2.14 Å and 2 O at 2.15 Å [MnF₄O₂ octahedron, angles 72 to 108°]", "Mn2": "2 O at 1.86 Å and 4 F (2 at 1.97 and 2 at 2.16 Å) [MnO₂F₄ octahedron, uneven bonds, angles 80 to 98°]", "O": "3 Mn (2 at 1.86 and 1 at 2.15 Å, the nearest two 96° apart)", "F": "3 Mn (1 at 1.97, 1 at 2.14 and 1 at 2.16 Å)"}, "shortest_distances_of_other_pairs_Å": {"Mn–Mn": 2.76}, "lowest_mixture_of_other_formulas": [{"formula": "MnF2", "space_group": "P4_2/mnm", "share_of_atoms": 0.667, "formation_energy_eV_per_atom": -2.953, "structure_is_from": "the Materials Project"}, {"formula": "MnO2", "space_group": "P4_2/mnm", "share_of_atoms": 0.333, "formation_energy_eV_per_atom": -1.836, "structure_is_from": "the Materials Project"}], "energy_above_that_mixture_meV_per_atom": 30}, "notes_on_the_results": {"notes": ["Through its 2 O and 4 F, each Mn shares edges with 2 Mn, and corners with 8 Mn (Mn–O/F–Mn 117 to 139°).", "Another structure of this formula, one from the Materials Project in space group P2_1/c, lies 4 meV per atom above the crystal, which counts as a tie, and its volume is about 3% smaller.", "In its magnetic order, a distortion shifts atoms by up to 0.02 Å, which is averaged out in the structure that is given.", "Occupations of the d shells' natural orbitals, out of 1 for each spin, with U = 1.7 eV on Mn: Mn1, majority 1.00 × 3, 0.99, 0.96 and minority 0.09, 0.06, 0.03, 0.02 × 2; Mn2, majority 1.00, 0.99 × 2, 0.98, 0.46 and minority 0.23, 0.11, 0.09, 0.08, 0.07.", "The electrons with a U may settle in several states, and this is the lowest that a search found in this cell."]}, "run_times": {"relaxation_and_ground_state": ["The learned potential PET-OMat, first guess at the structure, which DFT may not use (18 atoms): 14 s on 4 vCPUs (Intel Xeon).", "r²SCAN+U single point, 25 runs (spin-polarised): from 13 s (18 atoms, 36 k-points, light settings) to 47 s (36 atoms, 16 k-points, light settings) on 4 vCPUs (AMD EPYC), summing to 9.3 min.", "r²SCAN+U single point, 8 runs (spin-polarised): from 12 s (36 atoms, 16 k-points, light settings) to 47 s (36 atoms, 128 k-points) on 16 vCPUs (AMD EPYC), summing to 3.9 min.", "r²SCAN+U search for the lowest filling of the orbitals, 2 runs (spin-polarised, light settings): 24 s (18 atoms, 18 k-points) and 24 s (36 atoms, 9 k-points) on 4 vCPUs (AMD EPYC).", "r²SCAN+U relaxation, 6 runs (spin-polarised): from 14 s (18 atoms, 75 k-points, 6 steps) to 53 s (36 atoms, 24 k-points, 6 steps) on 16 vCPUs (AMD EPYC), summing to 3.1 min.", "r²SCAN+U single point with band energies, 2 runs (36 atoms, 128 k-points, spin-polarised): 61 s (bands at 55 k-points) and 71 s (bands at 70 k-points) on 16 vCPUs (AMD EPYC).", "Together these used 3.1 vCPU-hours."]}}